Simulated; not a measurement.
{"formula": "CaCuSn2", "space_group": "Immm", "property": "plasma frequency and Fermi velocity", "method": {"name": "r²SCAN", "program": "The DFT code and BoltzTraP2 26.3.1", "known_error": "In our tests on 28 metals, its plasma frequencies missed the measured ones by 13% in the median and were mostly too high, most of all in the magnets Fe and FeSn, at 1.7 and 2.6 times the measured."}, "notes": ["BoltzTraP2 interpolated the bands from 1776 irreducible k-points. The sums over the Fermi surface are at 300 K, without spin–orbit coupling. The plasma frequency is Drude's, unscreened. All electrons are taken to have one mean free path λ, which isn't calculated. Correlations that make electrons heavier are left out."], "caution": "The crystal's structure or ground state is in some doubt; see the notes after the results.", "values": {"plasma_frequency_eV": 3.76, "rms_fermi_velocity_1e5_m_per_s": 6.7, "resistivity_times_mean_free_path_1e-16_ohm_m2": 24.5, "lowest_plasma_frequency_eV": 3.01, "highest_plasma_frequency_eV": 4.28, "resistivity_times_mean_free_path_along_best_axis_1e-16_ohm_m2": 18.4, "resistivity_times_mean_free_path_along_worst_axis_1e-16_ohm_m2": 36.0}, "structure": {"cell": {"a": 4.519, "b": 9.324, "c": 17.935}, "sites": [["Ca", "4g", 0, 0.2337, 0], ["Ca", "4i", 0, 0, 0.1998], ["Cu", "8l", 0, 0.2568, 0.3554], ["Sn", "4i", 0, 0, 0.4179], ["Sn", "4j", 0.5, 0, 0.0771], ["Sn", "8l", 0, 0.3401, 0.1956]], "relaxed_in": "r²SCAN", "starting_structure": "a calculated one from the Alexandria database"}, "ground_state": {"method": "r²SCAN", "program": "dft", "energy_above_hull_meV_per_atom": 38, "magnetic_order": "none"}, "notes_on_the_results": {"notes": ["The plasma frequency is 4.28 eV along a, 3.87 along c and 3.01 along b, with a root mean square of 3.76. On their own k-mesh, these sums have 0.28 states per eV and atom at the Fermi level.", "The resistivity times λ is 18.4 × 10⁻¹⁶ Ω m² along a, 24.8 along c and 36.0 along b, with a harmonic mean of 24.5.", "The remaining notes are on the crystal's structure and ground state.", "Another structure of this formula, one built by analogy with a form of SrCuSn₂, in space group Cmcm, lies 19 meV per atom below the crystal."]}, "run_times": {"this_property": ["r²SCAN single point with band energies, 10 runs (16 atoms, 135 k-points): from 28 s (bands at 48 k-points) to 3.1 min (bands at 320 k-points) on 16 vCPUs, summing to 13 min.", "BoltzTraP2, band interpolation and Boltzmann transport, 5 runs (16 atoms): from 4 s (6 bands, 48 irreducible k-points) to 25 s (8 bands, 1,776 irreducible k-points) on 4 vCPUs (AMD EPYC), summing to 49 s.", "Together these used 3.5 vCPU-hours."]}}